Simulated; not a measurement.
{"title": "On fluorinated wurtzite ZnO(10-10), with 11.9 F per nm², one Zn atom takes 2 OCH₃ in exchange for the surface's halide", "sort": "ligand exchange", "process": "A model of a step in thermal atomic layer etching. Materials and reagents are varied systematically, so this pair needn't be a known or workable etch.", "surface": "fluorinated wurtzite ZnO(10-10), with 11.9 F per nm². The reacting atom is one of the top Zn atoms, chosen for its bonds to F. It starts with 4 F and 1 O as neighbours, of which no F is terminal.", "notation": "Each energy is that of its equation's right side less the left, so it's negative where energy is released. What isn't in square brackets is a gas.", "series": [{"series": "On fluorides and fluorinated surfaces, a metal atom takes 2 OCH₃ in exchange for the surface's halide", "what_changes": "the surface", "here": "fluorinated wurtzite ZnO(10-10), with 11.9 F per nm²"}, {"series": "On fluorinated wurtzite ZnO(10-10), with 11.9 F per nm², one Zn atom takes 2 of an anionic ligand in exchange for the surface's halide", "what_changes": "the ligand", "here": "OCH₃"}, {"series": "On fluorinated wurtzite ZnO(10-10), with 11.9 F per nm², one Zn atom takes one OCH₃ after another", "what_changes": "their number", "here": 2}, {"series": "On fluorides and fluorinated surfaces, a metal atom takes as many OCH₃ as its valence", "what_changes": "the surface", "here": "fluorinated wurtzite ZnO(10-10), with 11.9 F per nm²"}], "method": {"slab": "The slab was cut from the bulk crystal, with 4 bilayers, of which the lowest 2 are held. Some of the top layer's O were each exchanged for two F, at places that were sought with the learned potential PET-MAD and ranked in r²SCAN+rVV10. That layer is an oxyfluoride, with about a quarter of the F below the surface. Its back has the same ending, which is held too. For this record DFT relaxed all but the 72 held atoms of the slab's 144 (Zn₆₄O₄₈F₃₂), in a periodic cell of 12.23 by 12.23 Å at 116° (1.34 nm²) that is 32.5 Å high.", "dft": "Plane-wave PAW DFT in our DFT code, with a cutoff of 570 eV (around which the plane waves fade out), the Γ point alone, Gaussian smearing of 0.02 eV and a dipole correction. Each gas is one molecule in a box, at the same cutoff. Structures were converged on r²SCAN+rVV10's own forces, to 0.03 eV/Å unless a doubt says otherwise, by our optimiser, in which a learned potential only chooses the next point. Each energy is then a single point with a search for lower electronic states, magnetic ones included. The values in HSE06-D3(BJ), rev-vdW-DF2, RPBE and ωB97M-V are such single points on r²SCAN+rVV10's structures, and not those methods' own minima or saddles. RPBE has no dispersion term, so can put a state that dispersion binds, as it does a large adsorbed molecule, far too high.", "search": "Each changed surface was searched with the potential PET-MAD-S 1.6, learned from r²SCAN without spin, with D3(BJ) added, in 144 to 624 relaxations from random starts, short hot dynamics, ligands placed anew and hops of anions. Only forms in which every ligand is whole and bonded to the reacting atom, and no other metal atom has moved by over 1.6 Å, were counted. Those counts include a deeper search, from new starts and with more moves of anions, for the surface with 2 OCH₃ on its Zn atom and 2 F fewer and the surface without its Zn atom and 2 F. The vacancy was also searched without the limit on moves, which gained 0.1 eV at most. Molecules' shapes and spins were searched with the learned potential OrbMol-v2. DFT relaxed the lowest one or few of each, and its own lowest is given. A lower form may exist."}, "known_errors": ["This sort missed our check against the temperatures at which chlorosilanes and TiCl₄ begin to etch fluoride powders, which tests only an order. Over 17 cases, the energy of an atom's whole removal from one flat face in r²SCAN+rVV10 put 28 of 38 like pairs (74%) in the measured order, where the mark was 75% and chance gives 50%. Those cases rest on seven slabs, and no other ligand or sort of surface was tested.", "A search with twice the effort and another seed led DFT to a form of one of the changed surfaces over 0.1 eV lower in 11 of 46 repeated cases (by up to 1.33 eV). Those repeats were made without any deeper search. On halides, slabs with 1.5 to 2.1 times the atoms changed 12 cases' energies by 0.076 eV on average (2.1% of their mean size), and by at most 0.22. VASP, on the same structures and where it found the same total moments, changed 26 cases' energies by 0.035 eV on average (1.3% of their mean size), and by at most 0.18. A finer k-mesh changed 24 cases' energies by 0.007 eV on average (0.2% of their mean size), and by at most 0.08.", "With two or more ligands on the atom, one search alone can miss a far lower form. ", "Molecules and crystals passed our check of the changes between like cases, against measured or tabulated enthalpies, which include the vibrations that these energies lack. r²SCAN+rVV10's mean errors, with their shares of the enthalpies' mean size, were 0.17 eV (5%) for 19 sublimations of halides, 0.10 eV (9%) for 13 gaseous dimers and adducts, 0.31 eV (33%) for 9 gas reactions that each exchange two to four F for Cl (half of it from InF₃ alone) and 0.33 eV (35%) for 4 reactions that form gaseous acetylacetonates. In the first two groups its values mostly lie above the enthalpies. On r²SCAN+rVV10's structures the four shares were 4, 8, 50 and 52% in HSE06-D3(BJ); 11, 10, 39 and 46% in rev-vdW-DF2; 43, 42, 41 and 53% in RPBE; 4, 5, 35 and 24% in ωB97M-V.", "Energies are electronic ones, extrapolated to no smearing, with no zero-point, thermal or entropy terms and no spin–orbit coupling. They hold for this slab and coverage, and the slab's size wasn't varied for this case.", "These are differences between minima. No barrier was calculated, nor any decomposition of the ligands, and each gas is the one written molecule, though some would condense or form larger ones."], "values": [{"quantity": "energy to take up the last ligand from its acid", "definition": "[the surface with 1 OCH₃ on its Zn atom and 1 F fewer] + CH₃OH → [the surface with 2 OCH₃ on its Zn atom and 2 F fewer] + HF", "eV": {"r²SCAN+rVV10": 0.06, "HSE06-D3(BJ)": 0.1, "rev-vdW-DF2": 0.1, "RPBE": 0.68, "ωB97M-V": 0.05}, "agreement": "The 4 methods with dispersion agree on the sign, and span 0.05 eV. RPBE, without dispersion, has the same sign as r²SCAN+rVV10."}, {"quantity": "energy for the atom to leave with its ligands", "definition": "[the surface with 2 OCH₃ on its Zn atom and 2 F fewer] → [the surface without its Zn atom and 2 F] + Zn(OCH₃)₂", "eV": {"r²SCAN+rVV10": 3.51, "HSE06-D3(BJ)": 3.32, "rev-vdW-DF2": 2.92, "RPBE": 1.37, "ωB97M-V": 3.51}, "agreement": "The 4 methods with dispersion agree on the sign, and span 0.59 eV, or 17% of r²SCAN+rVV10's value. RPBE, without dispersion, has the same sign as r²SCAN+rVV10."}, {"quantity": "energy for the atom to leave as its plain halide", "definition": "[the starting surface] → [the surface without its Zn atom and 2 F] + ZnF₂", "eV": {"r²SCAN+rVV10": 2.76, "HSE06-D3(BJ)": 2.6, "rev-vdW-DF2": 2.21, "RPBE": 1.41, "ωB97M-V": 2.68}, "agreement": "The 4 methods with dispersion agree on the sign, and span 0.55 eV, or 20% of r²SCAN+rVV10's value. RPBE, without dispersion, has the same sign as r²SCAN+rVV10."}, {"quantity": "energy of the whole removal from this site", "definition": "[the starting surface] + 2 CH₃OH → [the surface without its Zn atom and 2 F] + Zn(OCH₃)₂ + 2 HF", "eV": {"r²SCAN+rVV10": 3.54, "HSE06-D3(BJ)": 3.36, "rev-vdW-DF2": 2.93, "RPBE": 2.24, "ωB97M-V": 3.5}, "agreement": "The 4 methods with dispersion agree on the sign, and span 0.61 eV, or 17% of r²SCAN+rVV10's value. RPBE, without dispersion, has the same sign as r²SCAN+rVV10."}, {"quantity": "energy to take up the last ligand from another reagent", "definition": "[the surface with 1 OCH₃ on its Zn atom and 1 F fewer] + Si(CH₃)₃(OCH₃) → [the surface with 2 OCH₃ on its Zn atom and 2 F fewer] + SiF(CH₃)₃", "eV": {"r²SCAN+rVV10": -0.48, "HSE06-D3(BJ)": -0.41, "rev-vdW-DF2": -0.41, "RPBE": 0.06, "ωB97M-V": -0.47}, "agreement": "The 4 methods with dispersion agree on the sign, and span 0.07 eV, or 15% of r²SCAN+rVV10's value. RPBE, without dispersion, has the opposite sign to r²SCAN+rVV10."}, {"quantity": "energy of the whole removal from this site by that reagent", "definition": "[the starting surface] + 2 Si(CH₃)₃(OCH₃) → [the surface without its Zn atom and 2 F] + Zn(OCH₃)₂ + 2 SiF(CH₃)₃", "eV": {"r²SCAN+rVV10": 2.44, "HSE06-D3(BJ)": 2.35, "rev-vdW-DF2": 1.92, "RPBE": 1.01, "ωB97M-V": 2.47}, "agreement": "The 4 methods with dispersion agree on the sign, and span 0.55 eV, or 23% of r²SCAN+rVV10's value. RPBE, without dispersion, has the same sign as r²SCAN+rVV10."}], "notes": ["Around the vacancy, 1 of the surface's own O has changed site. That state's energy includes this, on which the methods can differ much."], "states": {"about": "All of these are r²SCAN+rVV10's, unless a key names another method. An atom's number is its place in the cell, and a bonded neighbour is any atom within about 1.3 times the sum of the covalent radii. A slab's gap and edges are those of the whole thin slab at its k-points, surface states and underside included, so they aren't the material's own. Where a molecule has no bound empty level, its LUMO is a state of its box. The dipole is the whole cell's, and is positive where its positive end is on top. Numbers differ from state to state. Positions are those of the reacting atom, its ligands and their bonded neighbours, or of the atoms around a vacancy, with the vacuum along +z.", "each": [{"state": "the starting surface", "formula": "Zn₆₄O₄₈F₃₂", "bonded_neighbours_Å": {"Zn131": "F139 1.92, F144 1.94, F122 2.08, F107 2.23, O117 2.01"}, "bonds_that_tie_it_to_the_surface_Å": {"Zn131": [1.92, 1.94, 2.01, 2.08, 2.23]}, "bader_charges_e": {"Zn131": 1.46}, "gap_eV": {"r²SCAN+rVV10": 1.79, "HSE06-D3(BJ)": 3.08}, "band_edges_from_the_vacuum_eV": {"r²SCAN+rVV10": {"highest_filled": -7.93, "lowest_empty": -6.14}, "HSE06-D3(BJ)": {"highest_filled": -8.88, "lowest_empty": -5.8}}, "dipole_e_Å": -0.04, "positions_Å": "F107 -1.09 4.79 15.83; O117 0.61 7.13 16.27; F122 1.87 4.48 16.88; Zn131 0.19 5.58 17.47; F139 -0.90 4.21 18.26; F144 0.99 6.71 18.82"}, {"state": "the surface with 1 OCH₃ on its Zn atom and 1 F fewer", "formula": "Zn₆₄CH₃O₄₉F₃₁", "other_starts_relaxed_by_dft_lie_higher_by_eV": [0.09, 0.13], "bonded_neighbours_Å": {"Zn131": "O144 1.93, O117 2.01, F143 1.96, F122 2.10, F107 2.27"}, "bonds_that_tie_it_to_the_surface_Å": {"Zn131": [1.96, 2.01, 2.1, 2.27]}, "ligands'_bonds_to_metal_atoms_Å": ["OCH₃: O144–Zn131 1.93, O144–Zn136 1.96"], "rise_from_its_starting_place_Å": 0.02, "bader_charges_e": {"Zn131": 1.42, "O144": -1.19, "sum over the ligands": -0.61}, "gap_eV": {"r²SCAN+rVV10": 1.78, "HSE06-D3(BJ)": 3.05}, "dipole_e_Å": 0.23}, {"state": "the surface with 2 OCH₃ on its Zn atom and 2 F fewer", "formula": "Zn₆₄C₂H₆O₅₀F₃₀", "other_starts_relaxed_by_dft_lie_higher_by_eV": [0.09, 0.1, 0.11], "bonded_neighbours_Å": {"Zn130": "O143 1.96, O117 2.00, O148 2.09, F142 1.99, F107 2.24"}, "bonds_that_tie_it_to_the_surface_Å": {"Zn130": [1.99, 2.0, 2.24]}, "ligands'_bonds_to_metal_atoms_Å": ["OCH₃: O143–Zn130 1.96, O143–Zn135 1.97", "OCH₃: O148–Zn110 1.99, O148–Zn115 2.05, O148–Zn130 2.09"], "rise_from_its_starting_place_Å": -0.04, "bader_charges_e": {"Zn130": 1.39, "O143": -1.19, "O148": -1.2, "sum over the ligands": -1.26}, "gap_eV": {"r²SCAN+rVV10": 1.8, "HSE06-D3(BJ)": 3.08}, "band_edges_from_the_vacuum_eV": {"r²SCAN+rVV10": {"highest_filled": -7.36, "lowest_empty": -5.56}, "HSE06-D3(BJ)": {"highest_filled": -8.29, "lowest_empty": -5.21}}, "dipole_e_Å": 0.39, "positions_Å": "F107 -1.04 4.73 15.75; Zn110 1.43 2.86 16.13; Zn115 3.37 5.52 16.27; O117 0.62 7.15 16.22; Zn130 0.14 5.62 17.43; Zn135 -1.46 2.58 17.59; F142 0.85 6.88 18.80; O143 -1.20 4.43 18.20; C144 -1.72 4.73 19.51; H145 -1.48 5.76 19.79; H146 -2.81 4.61 19.50; H147 -1.29 4.05 20.26; O148 1.87 4.48 17.21; C149 2.18 4.12 18.60; H150 3.26 4.16 18.78; H151 1.72 4.86 19.27; H152 1.79 3.12 18.82"}, {"state": "CH₃OH", "formula": "CH₄O", "bonded_neighbours_Å": {"H1": "O2 0.96"}, "bader_charges_e": {"H1": 0.56, "O2": -1.11}}, {"state": "HF", "formula": "HF", "bonded_neighbours_Å": {"H1": "F2 0.92"}, "bader_charges_e": {"H1": 0.72, "F2": -0.72}}, {"state": "the surface without its Zn atom and 2 F", "formula": "Zn₆₃O₄₈F₃₀", "other_starts_relaxed_by_dft_lie_higher_by_eV": [0.12, 0.54, 0.57], "bonded_neighbours_Å": {"F141": "Zn113 2.04, Zn101 2.05, Zn132 2.16", "F122": "Zn110 1.92, Zn115 1.98", "Zn113": "O126 1.84, O97 1.94, F124 1.99, F141 2.04", "Zn112": "O127 1.84, O95 1.94, F124 1.99, F106 2.04", "Zn101": "O99 1.93, O79 1.94, O76 1.96, F141 2.05", "Zn135": "O128 1.86, O120 1.96, F139 1.93, F106 2.23", "Zn91": "O78 1.94, O96 1.94, O76 1.95, F106 2.04", "O117": "Zn90 1.93, Zn109 1.94, Zn132 1.97, Zn130 2.05"}, "gap_eV": {"r²SCAN+rVV10": 1.8, "HSE06-D3(BJ)": 3.09}, "dipole_e_Å": 0.03, "positions_Å": "Zn91 -0.54 4.08 14.19; Zn101 1.22 6.85 14.25; Zn112 -2.98 5.39 16.13; Zn113 -1.09 8.41 16.19; O117 2.30 10.07 16.04; F122 2.46 4.15 17.10; Zn135 -1.55 2.36 17.23; F141 0.70 7.43 16.14"}, {"state": "Zn(OCH₃)₂", "formula": "ZnC₂H₆O₂", "bonded_neighbours_Å": {"Zn1": "O7 1.75, O2 1.75"}, "bader_charges_e": {"Zn1": 1.2, "O2": -1.15, "O7": -1.15}, "homo_lumo_gap_eV": {"r²SCAN+rVV10": 4.78, "HSE06-D3(BJ)": 5.8}, "positions_Å": "Zn1 7.87 9.32 7.26; O2 8.37 7.73 7.78; C3 8.06 7.20 9.06; H4 8.47 6.19 9.10; H5 6.98 7.14 9.24; H6 8.52 7.78 9.87; O7 7.32 10.83 6.57; C8 8.05 12.03 6.65; H9 7.46 12.81 6.16; H10 9.02 11.97 6.14; H11 8.23 12.35 7.68"}, {"state": "ZnF₂", "formula": "ZnF₂", "bonded_neighbours_Å": {"Zn1": "F3 1.71, F2 1.71"}, "bader_charges_e": {"Zn1": 1.36, "F3": -0.68}}, {"state": "Si(CH₃)₃(OCH₃)", "formula": "SiC₄H₁₂O", "bonded_neighbours_Å": {"Si1": "O14 1.65, C6 1.86, C10 1.87, C2 1.87"}, "bader_charges_e": {"Si1": 3.05, "C10": -0.73, "O14": -1.42}}, {"state": "SiF(CH₃)₃", "formula": "SiC₃H₉F", "bonded_neighbours_Å": {"Si1": "F2 1.61, C11 1.86, C3 1.86, C7 1.86"}, "bader_charges_e": {"Si1": 3.06, "F2": -0.88, "C11": -0.75}}]}, "run_times": ["r²SCAN+rVV10 relaxation in our DFT code, with the learned potential PET-MAD choosing the steps, 15 runs (141 to 152 atoms): 41 to 278 s each on 16 vCPUs (AMD EPYC, Intel Xeon, Intel Xeon 6975P-C).", "r²SCAN+rVV10 single point in our DFT code, with a search for lower electronic states, 15 runs (141 to 152 atoms): 67 to 626 s each on 16 vCPUs (AMD EPYC, Intel Xeon, Intel Xeon 6975P-C).", "search for low forms with the learned potential PET-MAD and D3(BJ), 8 runs (141 to 152 atoms): 1,010 to 4,819 s each on 16 vCPUs (AMD EPYC, Intel Xeon).", "search for low forms with the learned potential PET-MAD and D3(BJ) (144 atoms): 1,918 s on 32 vCPUs (AMD EPYC).", "rev-vdW-DF2 single point in our DFT code, with a search for lower electronic states, 5 runs (141 to 152 atoms): 48 to 234 s each on 16 vCPUs (AMD EPYC, Intel Xeon, Intel Xeon 6975P-C).", "RPBE single point in our DFT code, with a search for lower electronic states, 5 runs (141 to 152 atoms): 33 to 145 s each on 16 vCPUs (AMD EPYC, AMD EPYC 9R45, Intel Xeon).", "HSE06-D3(BJ) single point in our DFT code, with a search for lower electronic states (144 atoms): 15 s on one H200.", "ωB97M-V single point in our DFT code, with a search for lower electronic states (144 atoms): 29 s on one H200.", "HSE06-D3(BJ) single point in our DFT code, with a search for lower electronic states (148 atoms): 20 s on one H100.", "ωB97M-V single point in our DFT code, with a search for lower electronic states, 4 runs (141 to 152 atoms): 937 to 2,742 s each on 16 vCPUs (AMD EPYC, Intel Xeon).", "HSE06-D3(BJ) single point in our DFT code, with a search for lower electronic states, 3 runs (141 to 152 atoms): 345 to 654 s each on 16 vCPUs (AMD EPYC, Intel Xeon).", "search for a molecule's low forms with the learned potential OrbMol-v2, 6 runs (2 to 18 atoms): 9 to 34 s each on 8 vCPUs (AMD EPYC, Intel Xeon).", "r²SCAN+rVV10 relaxation of a molecule in our DFT code, with the learned potential OrbMol-v2 choosing the steps, 6 runs (2 to 18 atoms): 12 to 41 s each on 16 vCPUs (AMD EPYC).", "r²SCAN+rVV10 single point of a molecule in our DFT code, with a search for lower electronic states, 6 runs (2 to 18 atoms): 30 to 84 s each on 8 vCPUs (AMD EPYC).", "rev-vdW-DF2 single point of a molecule in our DFT code, with a search for lower electronic states, 6 runs (2 to 18 atoms): 16 to 53 s each on 8 vCPUs (AMD EPYC).", "RPBE single point of a molecule in our DFT code, with a search for lower electronic states, 6 runs (2 to 18 atoms): 9 to 28 s each on 8 vCPUs (AMD EPYC).", "HSE06-D3(BJ) single point of a molecule in our DFT code, with a search for lower electronic states, 4 runs (2 to 14 atoms): 19 to 38 s each on 8 vCPUs (AMD EPYC).", "ωB97M-V single point of a molecule in our DFT code, with a search for lower electronic states, 3 runs (2 to 6 atoms): 60 to 80 s each on 8 vCPUs (AMD EPYC).", "HSE06-D3(BJ) single point of a molecule in our DFT code, with a search for lower electronic states, 2 runs (11 to 18 atoms): 10 to 13 s each on one H200.", "ωB97M-V single point of a molecule in our DFT code, with a search for lower electronic states, 3 runs (11 to 18 atoms): 14 to 20 s each on one H200.", "a run of our DFT code that needed more memory (14 atoms): 55 s on 8 vCPUs (AMD EPYC)."]}